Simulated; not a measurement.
{"formula": "Sr2ScAlSe5", "space_group": "Cmc2_1", "property": "Bader charges", "method": {"name": "r²SCAN+rVV10, with Bader's analysis of the density", "program": "our DFT code", "known_error": "In our tests on over 100 crystals, our DFT code's and VASP's mean charges of an element differed by 0.01 e in the median, and by about 0.3 e at most, in perchlorates, where our DFT code's match a calculation with all the electrons."}, "notes": ["Sites are numbered by element in the order of the structure's list, and are given only where an element's atoms differ by 0.05 e or more.", "A Bader charge is not an oxidation state: in a salt it's usually smaller, and in an alloy it also counts how the atoms share the space.", "Our own script averages the atoms' charges, and gives any maximum of the density on a bond between two like atoms of a non-metal or metalloid to those atoms.", "The remaining notes are on the crystal's structure and ground state.", "The gap in r²SCAN+rVV10 is typically 20 to 30% too narrow, by our tests."], "values": {"mean_charges_e": {"Sr": 1.52, "Sc": 1.81, "Al": 2.22, "Se": -1.41}, "charges_of_unlike_sites_e": {"Se1": -1.48, "Se2": -1.32, "Se3": -1.45, "Se4": -1.36, "Se5": -1.48}, "mean_basin_volumes_Å3": {"Sr": 19.1, "Sc": 10.9, "Al": 6.1, "Se": 35.0}}, "structure": {"cell": {"a": 4.011, "b": 18.036, "c": 12.73}, "sites": [["Sr", "4a", 0, 0.1182, 0], ["Sr", "4a", 0, 0.1286, 0.362], ["Sc", "4a", 0, 0.2091, 0.6562], ["Al", "4a", 0, 0.4389, 0.2502], ["Se", "4a", 0, 0.0487, 0.6433], ["Se", "4a", 0, 0.2924, 0.0167], ["Se", "4a", 0, 0.311, 0.3075], ["Se", "4a", 0, 0.3525, 0.6781], ["Se", "4a", 0, 0.5011, 0.4104]], "relaxed_in": "r²SCAN+rVV10", "starting_structure": "a calculated one from the Alexandria database"}, "ground_state": {"method": "r²SCAN+rVV10", "program": "our DFT code", "energy_above_hull_meV_per_atom": 7, "magnetic_order": "none"}, "run_times": {"this_property": ["Our DFT code, r²SCAN+rVV10 single point with Bader charges (18 atoms, 80 k-points): 25 s on 16 vCPUs (AMD EPYC)."]}}